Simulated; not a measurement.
{"material": "amorphous Ge₃₄As₃₀Te₂₂Se₁₄", "family": "selector and phase-change alloys", "design": {"base": "Ge", "second": "Se", "second_percent": 14, "third": "Te", "third_percent": 22, "fourth": "As", "fourth_percent": 30}, "nominal_atomic_percent": {"As": 30.0, "Ge": 34.0, "Se": 14.0, "Te": 22.0}, "method": "One cell of this glass, which learned potentials quenched from the melt and DFT then relaxed. One cell's values scatter about the glass's. The melts were cooled under a load, which was chosen to bring six trial glasses near their measured densities. So fast a quench leaves more disorder than a real glass has, and the composition may really crystallise or unmix. VASP then calculated the cells in r²SCAN+rVV10 at one k-point, without spin. A cell counts as relaxed if no force is over 0.15 eV/Å. A learned potential proposes how the ions follow a strain or a field, and directions in which it slides are pinned. That can leave one cell's modulus a fifth too high. The moduli are Voigt's averages, an upper bound. Neighbours are counted within 0.4 Å of the sum of their covalent radii but not across four-membered rings, and their means are over the atoms. The mean bond length averages each kind of bond's median. The formation energy is from the elements' crystals and molecules, whose runs had their own cutoff and k-meshes, with no correction. The electrons' responses are plain r²SCAN's. The spectrum is of independent electrons on a finer mesh, with the empty bands raised by HSE06's shift. Tauc's line is fitted where α is 100,000 to 400,000 per cm. The index is at 1550 nm, from that spectrum alone. The index leaves out the defects' absorption, below the Tauc gap or under 0.25 eV in r²SCAN. A nearly gapless cell's index can be a fifth from the others'.", "check_against_measurements": {"summary": "Against measurements on chalcogenide films and glasses, this method's mean error, and its root-mean-square error in a change, were: density 3% low and 4% (32 cases, and 1 with no value); Young's modulus 14% low and 20% (32 cases); index 7% high and 11% (18 cases); dielectric constant κ 4% high and 24% (8 cases, and 2 with no value); Tauc gap 22% low and 29% (27 cases). Over amorphous materials of all sorts, they were 1% high and 2% for 50 bond lengths, and 1% high and 13% for 53 coordination numbers. Between like materials the Tauc gap did no better than predicting no change. There were too few cases to judge dielectric constant κ. No formation energy or thermal conductivity was compared.", "properties": {"density": {"bar": "met", "least_change_taken_as_resolved": "10%"}, "Young's modulus": {"bar": "missed, with an error in a change of 20%, against a bar of 13% and 44% for predicting no change", "least_change_taken_as_resolved": "22%"}, "refractive index": {"bar": "missed, with an error in a change of 11%, against a bar of 3.5% and 22% for predicting no change", "least_change_taken_as_resolved": "13%"}, "mean bond length": {"bar": "missed, with an error in a change of 2.7% among films, against a bar of 2% and 22% for predicting no change", "least_change_taken_as_resolved": "4%"}, "mean coordination number": {"bar": "missed, with an error in a change of 13% (15% among films), against a bar of 10% and 69% for predicting no change", "least_change_taken_as_resolved": "17%"}}, "failed": {"Tauc gap, between like materials": "an error in a change of 29%, against a bar of 9% and 24% for predicting no change"}}, "atoms_in_the_cell": {"As": 30, "Ge": 34, "Se": 14, "Te": 22}, "density_g_per_cm3": 5.006, "youngs_modulus_gpa": 26.789, "mean_coordination": 2.96, "mean_bond_length_angstrom": 2.539, "formation_energy_ev_per_atom": 0.028, "static_dielectric_constant": 18.447, "refractive_index": 3.955, "tauc_gap_ev": 0.703, "bulk_modulus_gpa": 19.823, "shear_modulus_gpa": 10.507, "electronic_dielectric_constant": 12.89, "hse06_gap_between_levels_at_gamma_ev": 0.869, "failures": [], "structure_from_the_learned_potential": {"cubic_cell_side_angstrom": 14.232, "positions_angstrom": {"As": [[13.764, 1.887, 9.867], [0.439, 4.081, 9.28], [1.455, 10.402, 8.183], [13.078, 2.066, 13.588], [13.562, 5.073, 7.292], [12.097, 9.888, 7.097], [13.771, 8.745, 8.516], [6.312, 2.662, 3.938], [4.294, 0.051, 7.875], [8.012, 4.465, 0.678], [11.595, 5.319, 2.311], [13.493, 5.15, 11.164], [2.729, 6.994, 6.172], [10.441, 4.691, 0.173], [10.975, 2.289, 0.586], [2.203, 6.619, 11.849], [1.991, 6.784, 8.517], [0.308, 12.372, 9.115], [3.399, 11.604, 5.956], [3.407, 9.477, 0.371], [0.785, 10.32, 12.158], [12.217, 3.018, 11.442], [10.239, 9.995, 8.708], [12.045, 2.895, 2.739], [11.072, 10.92, 10.896], [3.51, 7.836, 10.147], [9.885, 2.695, 3.951], [9.914, 5.195, 4.122], [4.545, 2.03, 2.325], [0.993, 8.39, 5.024]], "Ge": [[5.31, 12.286, 8.942], [7.977, 7.26, 12.702], [4.771, 12.93, 4.39], [8.123, 10.148, 3.859], [3.525, 7.583, 1.917], [7.965, 5.842, 2.729], [13.132, 9.605, 10.751], [11.951, 6.518, 9.648], [9.558, 14.195, 12.626], [9.781, 11.19, 0.806], [2.99, 4.521, 9.183], [3.892, 5.324, 13.033], [7.476, 1.182, 9.602], [7.538, 11.541, 5.892], [5.319, 1.934, 12.787], [5.724, 0.06, 1.369], [2.489, 10.106, 10.377], [1.528, 8.387, 13.463], [8.542, 5.11, 7.259], [11.325, 9.246, 3.809], [1.299, 7.044, 2.931], [1.84, 1.476, 10.837], [2.769, 9.918, 4.25], [9.187, 11.995, 7.758], [5.904, 6.954, 10.069], [0.126, 0.456, 4.68], [8.131, 2.588, 2.263], [7.65, 12.949, 9.474], [10.664, 2.573, 8.745], [7.81, 8.304, 2.009], [1.42, 4.943, 5.886], [13.351, 11.458, 2.489], [13.011, 12.148, 7.174], [13.033, 13.901, 12.86]], "Se": [[10.174, 11.496, 3.342], [8.071, 0.448, 1.208], [8.551, 1.955, 11.545], [6.694, 8.753, 14.181], [6.06, 5.339, 11.88], [1.048, 4.738, 3.527], [5.573, 12.09, 2.329], [7.359, 8.648, 10.707], [4.792, 13.888, 13.497], [4.279, 11.545, 10.965], [4.531, 5.614, 1.09], [6.092, 5.066, 4.081], [0.182, 12.233, 5.21], [6.703, 13.76, 5.531]], "Te": [[13.465, 14.104, 2.281], [11.583, 13.659, 10.647], [3.136, 0.694, 4.107], [12.386, 11.537, 14.092], [1.359, 13.67, 12.496], [3.126, 3.253, 6.813], [13.957, 7.358, 0.837], [5.997, 5.983, 7.714], [12.141, 3.101, 6.434], [4.998, 8.567, 3.809], [4.916, 1.657, 10.01], [9.668, 5.024, 9.725], [9.219, 8.36, 5.414], [1.665, 0.187, 8.077], [10.94, 13.734, 6.835], [2.789, 2.96, 13.196], [8.222, 2.326, 7.344], [5.432, 10.283, 7.132], [11.476, 7.94, 11.915], [7.92, 12.188, 11.89], [1.974, 11.117, 1.977], [10.356, 8.476, 1.24]]}}, "structure_relaxed_by_dft": {"cubic_cell_side_angstrom": 14.199, "positions_angstrom": {"As": [[13.687, 1.923, 9.876], [0.473, 4.082, 9.251], [1.439, 10.383, 8.139], [13.183, 2.154, 13.494], [13.56, 5.06, 7.22], [11.994, 9.957, 7.12], [13.716, 8.756, 8.454], [6.453, 2.518, 3.963], [4.286, 0.046, 7.894], [8.004, 4.147, 0.583], [11.531, 5.412, 2.163], [13.493, 5.229, 11.088], [2.722, 6.986, 6.174], [10.381, 4.611, 0.058], [11.089, 2.266, 0.581], [2.271, 6.605, 11.78], [1.977, 6.797, 8.505], [0.316, 12.342, 9.124], [3.379, 11.633, 5.946], [3.47, 9.521, 0.353], [0.772, 10.295, 12.146], [12.182, 3.13, 11.462], [10.17, 10.106, 8.732], [12.174, 2.996, 2.66], [11.031, 10.966, 10.918], [3.521, 7.843, 10.1], [10.069, 2.646, 3.958], [9.899, 5.16, 3.996], [4.723, 2.007, 2.282], [0.987, 8.366, 4.996]], "Ge": [[5.29, 12.258, 8.987], [8.088, 7.2, 12.505], [4.763, 12.981, 4.4], [7.559, 9.864, 3.532], [3.622, 7.61, 1.873], [7.939, 5.59, 2.556], [13.077, 9.59, 10.735], [11.879, 6.555, 9.603], [9.604, 14.13, 12.669], [9.203, 11.128, 1.696], [3.027, 4.504, 9.13], [4.037, 5.377, 12.91], [7.399, 1.215, 9.669], [7.596, 11.527, 5.726], [5.389, 2.029, 12.799], [5.803, 14.184, 1.322], [2.45, 10.111, 10.344], [1.595, 8.359, 13.4], [8.545, 5.096, 7.18], [11.073, 9.082, 4.103], [1.384, 7.055, 2.894], [1.814, 1.441, 10.828], [2.764, 9.906, 4.254], [9.096, 12.083, 7.733], [5.917, 6.947, 9.913], [0.042, 0.452, 4.687], [8.304, 2.393, 2.282], [7.63, 12.948, 9.562], [10.603, 2.57, 8.815], [7.756, 7.968, 1.87], [1.463, 4.891, 5.828], [12.834, 11.544, 2.516], [12.961, 12.209, 7.172], [13.048, 13.913, 12.869]], "Se": [[10.497, 11.595, 3.759], [8.185, 0.196, 1.336], [8.556, 1.955, 11.587], [6.74, 8.579, 13.975], [6.137, 5.266, 11.67], [1.131, 4.736, 3.466], [5.419, 12.051, 2.317], [7.467, 8.573, 10.466], [4.904, 13.898, 13.378], [4.192, 11.575, 10.986], [4.519, 5.576, 1.047], [6.147, 4.92, 4.029], [0.13, 12.21, 5.177], [6.678, 13.814, 5.53]], "Te": [[13.265, 14.182, 2.304], [11.602, 13.62, 10.619], [3.107, 0.709, 3.879], [11.964, 11.799, 14.083], [1.424, 13.677, 12.557], [3.189, 3.215, 6.775], [14.021, 7.208, 0.776], [5.966, 5.966, 7.576], [12.142, 3.051, 6.473], [5.035, 8.518, 3.953], [4.833, 1.777, 10.062], [9.612, 5.05, 9.699], [8.786, 8.314, 5.33], [1.698, 0.218, 8.099], [10.919, 13.838, 6.927], [2.858, 3.048, 13.084], [8.244, 2.303, 7.356], [5.373, 10.326, 7.144], [11.453, 7.876, 11.935], [7.999, 12.083, 11.945], [1.853, 10.868, 1.969], [10.303, 8.601, 1.379]]}}, "run_times": ["melt and quench on a learned NEP in LAMMPS, and an anneal on PET-MAD-S 1.6, 6 runs (100 atoms): 1,111 to 1,426 s each on 4 vCPUs (AMD EPYC).", "r²SCAN+rVV10 relaxation in VASP, 6 runs (100 atoms): 570 to 977 s each on 16 vCPUs (AMD EPYC, Intel Xeon).", "r²SCAN response to a field in VASP, 3 runs (100 atoms): 2,657 to 3,434 s each on 16 vCPUs (AMD EPYC, Intel Xeon).", "r²SCAN+rVV10 force constants in VASP, 3 runs (100 atoms): 436 to 949 s each on 16 vCPUs (AMD EPYC, Intel Xeon).", "r²SCAN+rVV10 elastic constants in VASP, 6 runs (100 atoms): 655 to 1,933 s each on 16 vCPUs (AMD EPYC, Intel Xeon).", "HSE06 levels in VASP, 4 runs (100 atoms): 160 to 225 s each on 16 vCPUs (AMD EPYC).", "r²SCAN optical spectrum in VASP, 4 runs (100 atoms): 485 to 836 s each on 16 vCPUs (AMD EPYC, Intel Xeon).", "r²SCAN response to a field in VASP, with no result: 72 s on 16 vCPUs (Intel Xeon)."]}